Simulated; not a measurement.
{"formula": "NiPt3Ga", "space_group": "Cmcm", "property": "magnetocrystalline anisotropy and orbital moments", "method": {"name": "r²SCAN with spin–orbit coupling, in the projected form, by second variation, summed by tetrahedra", "program": "dft", "known_error": "On 20 ferromagnetic metals in our tests, given their measured structures and orders, it had the measured easy direction for 16 and the anisotropy constant within a factor of two for 10, but another order can reverse its sign. r²SCAN has no unique form for spins that can tilt. On 60 random magnets with small cells, in the DFT code but with smearing, older PAW data and coarser k-meshes, the spin–orbit part in its multicollinear form, which we trust less, differed from the projected form's by a median of 21%, and had the other sign for 6. In the projected form, second variation came within 10% of self-consistent runs for 56 of the 58 of those that had both."}, "notes": ["The anisotropy field is 2K/M, the magnetic hardness is √(K/μ₀M²), and the bound on the energy product is for a coercivity as large as that field.", "With so heavy an element, second variation can be a third off a self-consistent result.", "The anisotropy is for 0 K, and includes the dipolar energy. We haven't tested the orbital moments against measurements.", "An element's sites are numbered as they come in the structure.", "The remaining notes are on the crystal's structure and ground state.", "r²SCAN can give a metal moments that are too large, or that the real one lacks, and can choose the wrong order."], "structure": {"cell": {"a": 3.939, "b": 18.175, "c": 3.934}, "sites": [["Ni", "4c", 0, 0.1521, 0.25], ["Pt", "4c", 0, 0.558, 0.25], ["Pt", "4c", 0, 0.7495, 0.25], ["Pt", "4c", 0, 0.9438, 0.25], ["Ga", "4c", 0, 0.3491, 0.25]], "relaxed_in": "r²SCAN", "starting_structure": "a calculated one from the Alexandria database"}, "values": {"anisotropy_constant_MJ_per_m3": 0.56, "anisotropy_energy_meV_per_magnetic_atom": 0.25, "easy_axis": "b", "hard_axis": "a", "direction_is_clear_of_the_k_point_error": true, "anisotropy_field_T": 6.9, "magnetic_hardness_parameter": 4.09, "bound_on_the_energy_product_kJ_per_m3": 8, "spin_magnetisation_T": 0.21, "orbital_moments_μB": {"spins along b": {"Ni": 0.016, "Pt1": 0.041, "Pt2": 0.046, "Pt3": 0.03}, "spins along c": {"Ni": 0.012, "Pt1": 0.046, "Pt2": 0.035, "Pt3": 0.018}}}, "ground_state": {"method": "r²SCAN", "program": "dft", "energy_above_hull_meV_per_atom": 5, "magnetic_order": "ferromagnetic"}, "notes_on_the_results": {"notes": ["Spin–orbit coupling is added to the collinear state by second variation. In r²SCAN the spin moments within atomic spheres are Ni 0.91, Pt1 0.12, Pt2 0.16, Pt3 0.13 μB.", "The easiest direction is b. Spins along c cost 0.248 meV per magnetic atom more, and along a, the hardest, 1.288. The barrier between the first two is K = 0.56 MJ/m³, to within about 0.12 from the k-points and how they are summed.", "In meV per magnetic atom, the energy along c less that along b is made of +0.226 from spin–orbit coupling in second variation with smearing, +0.022 from removing the smearing and +0.000 from the dipolar fields between the atoms (without a sample's shape). Half the change in each element's spin–orbit energy is Ni +0.337, Pt −0.129, Ga −0.006. That splits what two elements cause together equally between them, and would add up to the first part if second order were exact.", "Orbital moments are means over a site's atoms, projected on orthogonalised (Löwdin) atomic orbitals, in second variation, and positive where parallel to the atom's spin.", "The dipolar part is summed over the spin density of the run without spin–orbit coupling. It leaves out each atom's field on itself, taking an atom to be all the points that lie nearest to it.", "In its projected form, r²SCAN sees the spin density only along the direction that is being tested, so a tilt of the spins away from that direction has no exchange field.", "The finest k-mesh has 12,150 points. The directions' energies are summed on it by tetrahedra, which have no smearing but converge more slowly with the k-mesh. The density, the spin and orbital moments and the elements' shares have a Gaussian smearing of 0.1 eV. The PAW data and the cutoff, of 627 eV, are the defaults of the DFT code."]}, "run_times": {"this_property": ["r²SCAN single point (10 atoms, 450 k-points, spin-polarised): 83 s on 8 vCPUs (Intel Xeon).", "NumPy and SciPy, dipolar sum over the spin density: 11 s on 8 vCPUs (Intel Xeon).", "r²SCAN single point with force-theorem magnetic anisotropy, continued from the converged state, 2 runs (10 atoms, 450 k-points, spin-polarised): 11 min (3,600-point k-mesh for the non-self-consistent bands) and 24 min (12,150-point k-mesh for the non-self-consistent bands) on 8 vCPUs (Intel Xeon).", "Together these used 4.9 vCPU-hours."]}}